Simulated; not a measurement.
{"formula": "Pd12CuAl3", "space_group": "P4/mmm", "property": "relaxed structure and formation energy", "method": {"name": "r²SCAN", "program": "dft", "known_error": "On alloys and other crystals with few anions or none in our tests, it missed measured formation enthalpies by 0.05 eV per atom and volumes by 1.5% on average. Its competing phases and elements may have used any of our builds. Put on one zero, their energies agreed within 0.13 meV per atom in nine of ten, but about one magnetic run in fifty ended in another state."}, "notes": ["A learned potential took the relaxation's first steps, and DFT finished it. No distortion of lower symmetry was looked for, except any that an order of spins or orbitals brings, so the crystal may be unstable against one.", "The hull is built from a list of measured and predicted phases of these elements, in the same method. Most of those were relaxed by a learned potential and then loosely by DFT, which in a few left the potential's cell as it was.", "In our tests the cohesive energies of 22 transition metals missed by 0.4 eV per atom on average, and a compound carries its elements' errors in proportion.", "The states at the Fermi level are averaged over about 0.1 eV.", "A label such as Pd1 counts that element's sites, in the structure's order.", "The formation energy is relative to fcc Pd (ferromagnetic in r²SCAN, unlike the real metal; the moments lower that metal by about 10 meV per Pd atom), fcc Cu and fcc Al.", "Our list of phases has no other structure of this formula, so none was compared."], "values": {"formation_energy_eV_per_atom": -0.464, "energy_above_hull_meV_per_atom": 60, "cohesive_energy_eV_per_atom": 4.46, "band_gap_eV": 0.0, "states_at_fermi_level_per_eV_per_atom": 0.83, "unenhanced_sommerfeld_coefficient_mJ_per_K2_per_mol_of_atoms": 1.96, "density_g_per_cm3": 10.23, "volume_Å3_per_atom": 14.42, "magnetic_order": "none", "dimensions_of_bonding": 3, "is_polar": false, "nearest_neighbours_Å": {"Pd–Al": 2.72, "Pd–Cu": 2.72, "Pd–Pd": 2.72}, "neighbours": {"Pd1": "8 Pd at 2.72 Å and 4 Cu at 2.74 Å [cuboctahedron]", "Pd2, Pd3 and Pd5": "8 Pd at 2.72 to 2.74 Å and 4 Al at 2.73 to 2.74 Å [cuboctahedron]", "Pd4": "8 Pd (4 at 2.72 and 4 at 2.74 Å), 2 Al at 2.72 Å and 2 Cu at 2.72 Å [cuboctahedron]", "Cu": "12 Pd (8 at 2.72 and 4 at 2.74 Å) [cuboctahedron]", "Al1 and Al2": "12 Pd at 2.72 to 2.74 Å [cuboctahedron]"}, "shortest_distances_of_other_pairs_Å": {"Cu–Al": 3.81, "Al–Al": 3.84, "Cu–Cu": 3.88}, "lowest_mixture_of_other_formulas": [{"formula": "Pd5Al", "space_group": "Pnma", "share_of_atoms": 0.438, "formation_energy_eV_per_atom": -0.463, "structure_is_from": "the Materials Project"}, {"formula": "Pd4CuAl", "space_group": "Cmmm", "share_of_atoms": 0.375, "formation_energy_eV_per_atom": -0.502, "structure_is_by_analogy": true}, {"formula": "Pd13Al5", "space_group": "C2/m", "share_of_atoms": 0.188, "formation_energy_eV_per_atom": -0.714, "structure_is_by_analogy": true}], "energy_above_that_mixture_meV_per_atom": 60}, "structure": {"cell": {"a": 3.882, "c": 15.315}, "sites": [["Pd", "1a", 0, 0, 0], ["Pd", "1b", 0, 0, 0.5], ["Pd", "2g", 0, 0, 0.2488], ["Pd", "4i", 0, 0.5, 0.1246], ["Pd", "4i", 0, 0.5, 0.3741], ["Cu", "1c", 0.5, 0.5, 0], ["Al", "1d", 0.5, 0.5, 0.5], ["Al", "2h", 0.5, 0.5, 0.249]], "relaxed_in": "r²SCAN", "before_relaxation": {"source": "a calculated one from the Alexandria database", "space_group": "P4/mmm", "cell": {"a": 3.915, "c": 15.544}, "sites": [["Pd", "1a", 0, 0, 0], ["Pd", "1b", 0, 0, 0.5], ["Pd", "2g", 0, 0, 0.2491], ["Pd", "4i", 0, 0.5, 0.1249], ["Pd", "4i", 0, 0.5, 0.3741], ["Cu", "1c", 0.5, 0.5, 0], ["Al", "1d", 0.5, 0.5, 0.5], ["Al", "2h", 0.5, 0.5, 0.2486]]}}, "notes_on_the_results": {"notes": ["No lower state came from starting with parallel or opposed spins."]}, "run_times": {"relaxation_and_ground_state": ["The learned potential PET-MAD, first guess at the structure, which DFT may not use (16 atoms): 9 s on 4 vCPUs (AMD EPYC).", "r²SCAN single point, 3 runs (16 atoms): from 20 s (196 k-points, light settings) to 35 s (36 k-points, spin-polarised) on 4 vCPUs (Intel Xeon), summing to 83 s.", "r²SCAN single point, 19 runs: from 12 s (16 atoms, 243 k-points, spin-polarised, light settings) to 34 s (32 atoms, 98 k-points, spin-polarised, light settings) on 16 vCPUs (Intel Xeon), summing to 6.2 min.", "r²SCAN relaxation (16 atoms, 196 k-points, 5 steps): 13 s on 16 vCPUs (Intel Xeon).", "r²SCAN single point with band energies (16 atoms, 196 k-points, bands at 111 k-points): 18 s on 16 vCPUs (Intel Xeon).", "Together these used 1.9 vCPU-hours."]}}